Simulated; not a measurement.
{"formula": "Ca2YTaN4", "space_group": "P2/m", "property": "refractive index and optical absorption", "method": {"name": "r²SCAN by independent particles, moved to HSE06's gap, without excitons, local fields, phonons or spin–orbit coupling", "program": "dft", "known_error": "In our tests on 54 crystals with direct gaps over 1.2 eV, it missed the refractive index measured below the gap by 3% on average, while Abbe numbers were about a quarter too high, and absorption near the edge was often only half the measured."}, "caution": "Some of these results are doubtful; see the notes after them.", "structure": {"cell": {"a": 5.795, "b": 3.307, "c": 5.896, "beta": 108.96}, "sites": [["Ca", "1a", 0, 0, 0], ["Ca", "1e", 0.5, 0.5, 0], ["Y", "1f", 0, 0.5, 0.5], ["Ta", "1g", 0.5, 0, 0.5], ["N", "2m", 0.27, 0, 0.7143], ["N", "2n", 0.2816, 0.5, 0.2865]], "relaxed_in": "r²SCAN", "starting_structure": "a calculated one from the Alexandria database"}, "values": {"refractive_index_at_long_wavelengths": 2.86, "electronic_permittivity": 8.18, "refractive_index_at_589_nm": 3.54, "refractive_index_at_589_nm_by_polarisation": {"at 44° from c": 3.27, "at 25° from a": 3.65, "along b": 3.68}, "birefringence_at_long_wavelengths": 0.232, "birefringence_at_589_nm": 0.407, "abbe_number": null, "onset_of_direct_absorption_at_1_per_μm_eV": 1.87, "onset_above_band_gap_eV": 1.05, "onset_of_direct_absorption_at_10_per_μm_eV": 2.14, "direct_absorption_at_589_nm_per_μm": 8.9, "efficiency_of_an_ideal_solar_cell_0.5_μm_thick_by_direct_absorption_percent": 12.5}, "ground_state": {"method": "r²SCAN", "program": "dft", "energy_above_hull_meV_per_atom": 60, "magnetic_order": "none"}, "notes_on_the_results": {"notes": ["Every transition is moved up by 0.56 eV, which makes the least direct gap 0.82 eV, as in HSE06. That is also its band gap.", "The transition across r²SCAN's least direct gap, at Γ, is forbidden or nearly so: its Kane energy 2|p|²/m is under 0.01 eV. The first transition at that point whose mean Kane energy is 1 eV or more lies 1.04 eV higher.", "Direct absorption that is under 1 per μm, but can still matter in a thick piece, begins at the least direct gap of 0.82 eV.", "Some polarisation reaches 1 per μm at 1.84 eV, and at 1.95 eV all of them do, a spread of 0.11 eV. The first polarisation lies at 53° from a and the last along b, 90° apart.", "Up to 8 eV, the mean ε₂, smoothed by 0.1 eV, has peaks of 7.3 at 3.7 eV and 7.8 at 7.3 eV.", "Light of 589 nm lies above the direct gap, so the index there is the real part of a complex one, which we haven't tested and which can change fast with the wavelength. The mean index doesn't rise from 656 nm to 486, where it is 3.40 and 3.26, so it has no Abbe number.", "Sunlight (AM1.5G) offers 53.4 mA/cm² above the band gap of 0.82 eV, of which a film 500 nm thick on a mirror, with no reflection at its front, absorbs 26.4. With only the radiative loss of a perfect absorber with that gap, a film's efficiency would be 12.5%. That is as uncertain as the absorption near the edge.", "The shift exceeds the gap that it corrects, so the strength of the absorption near the edge is uncertain.", "The onsets share the error of HSE06's gap. In our tests on 27 semiconductors to which it gave under 1 eV, HSE06 missed the measured gap by 0.2 eV on average.", "The remaining notes are on the crystal's structure and ground state.", "In r²SCAN, a gap as narrow as this crystal's is often half the real one, or less."]}, "run_times": {"this_property": ["HSE06 single point, 2 runs (8 atoms, 128 k-points): 10 to 13 s each on 16 vCPUs (AMD EPYC).", "HSE06 single point with band energies (8 atoms, 128 k-points, bands at 5 k-points): 16 s on 16 vCPUs (AMD EPYC).", "r²SCAN single point with independent-particle optics (8 atoms, 288 k-points, 72-point k-mesh for the optics, 76 bands, k·p interpolation between the k-points): 41 s on 4 vCPUs (AMD EPYC).", "r²SCAN single point with independent-particle optics (8 atoms, 288 k-points, 1 k-point for the optics, 30 empty bands): 15 s on 4 vCPUs (AMD EPYC).", "Together these used 14 vCPU-minutes."]}}